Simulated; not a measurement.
{"formula": "CsBi2", "space_group": "Fd-3m", "property": "optical response and colour of a metal", "method": {"name": "r²SCAN+rVV10", "program": "dft", "known_error": "In our tests on 21 metals, its reflectance near 633 nm missed the measured one by 4 percentage points in the median, but by 19 to 28 in copper, TiN and AuAl₂, and in an earlier test by 38 in VN."}, "notes": ["The spectrum is that of independent particles, without local fields or spin–orbit coupling. The free electrons' damping isn't calculated, but taken as 0.1 eV. The transitions between bands are smeared by 0.1 eV, and their lifetimes, which would smooth peaks and dips, are left out.", "A reflectance is a flat surface's at normal incidence, and the colour is that of its mirror reflection in daylight. They and ε are means over polarisations. The film is free-standing and has that mean ε, and the sunlight is AM1.5G. The sphere is far smaller than the wavelength, and a value for a range is a mean over photon energy.", "The lowest plasmon is taken as the first energy at which ε₁ rises through zero with an ε₂ under 2, or under 5 if that zero is sharp. The strongest peak of energy loss can lie far higher. Over 8 eV ε₁ often grazes zero, so the plasmon can be many eV wide, and another zero could have counted. Its energy hasn't been tested against measurement."], "values": {"unscreened_plasma_energy_of_free_electrons_eV": 6.06, "lowest_plasmon_eV": 9.24, "interband_onset_eV": null, "reflectance_percent": {"450 nm": 62, "550 nm": 80, "633 nm": 88, "650 nm": 88}, "permittivity_at_633_nm": {"ε1": -11, "ε2": 2.9}, "interband_ε2": {"0.5 eV": 121, "0.75 eV": 42, "1 eV": 15, "1.25 eV": 6.6, "1.5 eV": 4.0, "2 eV": 2.4, "3 eV": 2.0, "5 eV": 4.8}, "plasmonic_quality_−ε1/ε2_at_633_nm": 3.9, "colour_CIELAB": {"L*": 92, "a*": 0, "b*": 14, "C*": 14}, "sunlight_absorbed_by_an_opaque_piece_percent": 18, "daylight_through_a_10_nm_film_percent": 63, "absorption_of_a_small_sphere_in_water_um2_per_um3": {"400 to 700 nm": 62, "700 to 1350 nm": 1.6}, "mean_interband_ε2_from_800_to_2500_nm": 28}, "structure": {"origin_choice": 2, "cell": {"a": 9.688}, "sites": [["Cs", "8a", 0.125, 0.125, 0.125], ["Bi", "16d", 0.5, 0.5, 0.5]], "relaxed_in": "r²SCAN+rVV10", "starting_structure": "a calculated one from the Materials Project"}, "ground_state": {"method": "r²SCAN+rVV10", "program": "dft", "energy_above_hull_meV_per_atom": 0, "magnetic_order": "none"}, "notes_on_the_results": {"notes": ["The mean ε₁ first rises through zero at 3.47 eV, but with an ε₂ of 2.4 that is too damped to count as a plasmon. With such a loss a zero counts only if its width is under a fifth of its energy, and this one's width is 1.19 eV. The lowest zero that is sharp, or has little loss, is the plasmon at 9.24 eV.", "Up to 8 eV, the mean ε₂ of the transitions between bands has a local peak of 5.8 at 5.4 eV. It is already over 1 at 0.3 eV, the lowest energy that is looked at, so no onset is given. A clear window, in which it stays under 1 just above the plasmon, is looked for only where the plasmon lies under 5 eV.", "Between 0.5 and 5 eV, a small sphere of it in water absorbs with its most prominent peak at 2.83 eV, where its cross-section for each volume is 129 μm² per μm³ and ε is −3.1 + 2.3i. The sphere's plasmon needs ε₁ near −3.5 and a small ε₂.", "The remaining notes are on the crystal's structure and ground state.", "An estimate puts this formula's other structure higher. It rests on a stored DFT result in the DFT code's r²SCAN, shifted by a fit to the scale of the DFT code's r²SCAN+rVV10. Only the shift depends on a structure that a learned potential relaxed."]}, "run_times": {"this_property": ["r²SCAN+rVV10 single point with independent-particle optics (6 atoms, 7×7×7 k-mesh, 61 empty bands): 3.9 min on 4 vCPUs (AMD EPYC)."]}}